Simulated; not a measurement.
{"property": "adsorption energy", "adsorbate": "W(CO)6", "adsorbate_name": "hexacarbonyltungsten", "adsorbate_formula": "C6O6W", "surface": "a free monolayer of WSe₂", "series": ["Adsorption of compounds of W on a free monolayer of WSe₂, changing the ligands", "Adsorption of W(CO)6 on layered materials, changing the material"], "definition": "The energy of the slab with one adsorbate, less those of the relaxed clean slab and the free adsorbate, so that a negative one means binding. It has no zero-point, thermal or spin–orbit term.", "method": "Plane-wave PAW DFT, with a dipole correction and Gaussian smearing of 0.01 eV, extrapolated to none. r²SCAN+rVV10 relaxed the slabs at a cutoff of 570 eV with a shifted 2×2 mesh. rev-vdW-DF2, RPBE-D3, HSE06-D3 and ωB97M-V are self-consistent single points on those structures, at 510 eV (570 for ωB97M-V). D3 is the dftd3 library's, with zero damping for RPBE and Becke–Johnson damping for HSE06. The free adsorbate is in a box, at Γ, relaxed from a conformer that the learned potential OrbMol chose. The DFT code's cutoffs are the middle of a smooth edge, and its single points have its search for lower electronic states. The slab's runs have no spin, and that with the adsorbate was tested for a magnetic state.", "slab": "The sheet has the bulk crystal's lattice, and one atom is held so that it can't drift. Its cell has 32 Se and 16 W, and one adsorbate on one side, which is 0.66 per nm².", "search": "The learned potential PET-MAD with D3 and another learned potential proposed poses from 240 starts and 56 further moves. DFT took a few steps in 10 trials, and went on to relax 4. The search was for the whole molecule, and didn't look for its reactions, whose products may lie much lower. Starts were put in contact, so a barrier may lie between the gas and a structure here.", "known_errors": "Against 9 measured energies of hydrocarbons, N₂ and CO on graphite or graphene, r²SCAN+rVV10 passed our check. It missed them by 0.01 eV on average (3% of their mean), and changes between like cases by 0.02 eV (7%). The other methods' errors in the energies were 6% in rev-vdW-DF2 and 6% in RPBE-D3. None of those adsorbates had W, so this case counts as unchecked. In 76 adsorptions of molecules on silicon and, less often, its oxide and nitride, mostly weak ones, the mean differences from our values corrected to CCSD(T) were 8% (0.05 eV) for r²SCAN+rVV10, 10% for rev-vdW-DF2, 12% for ωB97M-V, 15% for RPBE-D3 and 17% for HSE06-D3. In 70 random cases, two searches that were at least as thorough as this one differed by over 0.05 eV in five (by up to 1.2 eV, or about 50%), and in a sixth only one of them found a minimum with the molecule whole. So a lower structure is missed in a few per cent or more. In 25 cases, 1.3 to 2 times the area moved the energy by 0.02 eV on average (1%), and 0.19 at most. In 27 cases on nine crystalline faces, a slab half as thick again moved it by 0.01 eV on average (1%) and 0.08 at most, but on rutile TiO₂(110) the thickness moved it by up to 0.3 eV (12%).", "adsorption_energy_eV": {"r²SCAN+rVV10": -0.37, "rev-vdW-DF2": -0.32, "RPBE-D3": -0.46, "HSE06-D3": -0.65, "ωB97M-V": -0.44}, "agreement": "The 5 functionals agree on the sign. They span 0.33 eV, or 89% of r²SCAN+rVV10's value.", "in_r²SCAN+rVV10": {"geometry": {"about": "A bond here is a distance within 0.4 Å of the sum of two covalent radii, or 0.3 Å with H.", "binding": "No atom of it is within bonding distance of the surface, and it has no ordinary hydrogen bond.", "pair_that_comes_nearest_to_a_bond_ang": {"adsorbate O to surface Se": 3.44}, "height_of_its_lowest_O_over_the_outermost_Se_ang": 3.02, "largest_move_in_the_slab_but_for_H_ang": {"Se": 0.01}, "shortest_distance_to_its_periodic_images_ang": 8.57}, "parts_of_the_energy_eV": {"straining_the_slab": 0.0, "straining_the_adsorbate": 0.0, "joining_the_two_in_those_shapes": -0.37}, "rVV10's_term_within_the_whole_eV": -0.33, "bader_charges_e": {"net_on_the_adsorbate's_atoms": -0.04}, "dipole_of_the_free_adsorbate_debye": 0.0, "shift_of_the_vacuum_level_on_adsorption_eV": -0.03, "structure": {"about": "In Å, from the slab's nearest atom, with z along the outward normal.", "cell_ang": [[13.2, 0.0, 0.0], [-6.6, 11.431, 0.0], [0.0, 0.0, 24.0]], "adsorbate": ["W -1.61 2.83 4.80", "C -3.05 1.98 5.98", "O -3.85 1.50 6.65", "C -1.61 4.48 6.01", "O -1.61 5.39 6.69", "C -3.08 3.68 3.66", "O -3.92 4.17 3.05", "C -0.16 1.98 5.96", "O 0.66 1.50 6.61", "C -1.62 1.14 3.63", "O -1.63 0.18 3.02", "C -0.15 3.69 3.65", "O 0.68 4.19 3.04"], "nearest_atoms_of_the_slab": ["Se 0.00 0.00 0.00", "Se 1.65 2.85 0.00", "Se -3.31 0.00 0.00", "Se -0.01 5.72 0.00", "Se -3.30 5.72 0.00", "Se -4.96 2.85 0.00", "Se -1.65 2.86 0.01", "Se -1.65 -2.86 0.00", "Se 3.29 5.71 0.00", "Se -6.60 5.71 0.00"]}}, "orbital_levels_from_the_vacuum_eV": {"about": "A thin slab's edges differ from a thick crystal's, and may be those of either face. An empty level within 1.2 eV of the vacuum is left out.", "r²SCAN+rVV10": {"clean_slab_over_the_whole_zone": {"highest_filled": -5.35, "lowest_empty": -3.65}, "free_adsorbate": {"highest_filled": -6.6, "lowest_empty": -2.74}, "clean_slab_on_the_mesh": {"highest_filled": -5.4, "lowest_empty": -3.58}, "with_the_adsorbate_on_the_mesh": {"highest_filled": -5.37, "lowest_empty": -3.55, "shares_of_those_on_the_adsorbate": [0.0, 0.0]}}, "HSE06": {"clean_slab_over_the_whole_zone": {"highest_filled": -5.48, "lowest_empty": -3.44}, "free_adsorbate": {"highest_filled": -6.92, "lowest_empty": -2.38}, "clean_slab_on_the_mesh": {"highest_filled": -5.54, "lowest_empty": -3.36}, "with_the_adsorbate_on_the_mesh": {"highest_filled": -5.52, "lowest_empty": -3.34, "shares_of_those_on_the_adsorbate": [0.0, 0.0]}}}, "runs_below": "They are those on the slab with its adsorbate, and any that ran out of memory. The references' had like inputs, and are left out with their warnings. The first steps were stopped after six on purpose, which the DFT code can call a failure.", "run_times": ["relaxations with a learned potential, and not DFT (61 atoms): 43 s on one shared H100.", "search for poses with the learned potential PET-MAD-S 1.6.0 and D3 (61 atoms): 591 s on 16 vCPUs (AMD EPYC).", "r²SCAN+rVV10 first steps from several poses in the DFT code, 3 runs (61 atoms): 601 to 1,195 s each on 8 vCPUs (Intel Xeon).", "r²SCAN+rVV10 relaxation, 4 runs (61 atoms): 63 to 625 s each on 8 vCPUs (AMD EPYC, Intel Xeon).", "r²SCAN+rVV10 single point, 2 runs (61 atoms): 855 to 928 s each on 16 vCPUs (Intel Xeon).", "rev-vdW-DF2 and RPBE single points (61 atoms): 96 s on 8 vCPUs (Intel Xeon).", "run in the DFT code that needed more memory, 2 runs: 746 to 1,445 s each on 8 vCPUs (Intel Xeon).", "HSE06 single point (61 atoms): 884 s on 16 vCPUs (Intel Xeon).", "ωB97M-V single point (61 atoms): 3,958 s on 16 vCPUs (AMD EPYC)."]}